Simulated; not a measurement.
{"formula": "Cs2TiI5Br", "space_group": "I4mm", "property": "spin–orbit splittings at the band edges", "method": {"name": "r²SCAN with spin–orbit coupling", "program": "dft", "known_error": "In our tests on 11 semiconductors with no atom heavier than tellurium, r²SCAN's split-off energies were typically 5% under the measured ones (in Carrier and Wei, arXiv:cond-mat/0403409), while its gaps are usually too narrow, and its spin splittings have had only one test against measurement (Sakano et al., arXiv:1205.3005)."}, "notes": ["The bands, and so the gap, were made self-consistent with spin–orbit coupling, with no atom moved.", "Coordinates of k are in the reciprocal axes of the conventional cell.", "The remaining notes are on the crystal's structure and ground state.", "With spin–orbit coupling a gap in r²SCAN+rVV10 is usually too narrow, so it needn't be nearer the real one than the gap without."], "caution": "Some of these results are doubtful; see the notes after them.", "values": {"r²SCAN_gap_without_the_coupling_eV": 0.99, "r²SCAN_gap_with_the_coupling_eV": 0.79, "valence_top_at": "Γ", "conduction_bottom_at": "zone-boundary point k = (0, 0, 1)", "valence_spin_splitting_meV": 0, "valence_spin_splitting_coefficient_α_eV_Å": 0.06, "conduction_spin_splitting_meV": 0, "conduction_spin_splitting_coefficient_α_eV_Å": "under 0.05"}, "structure": {"cell": {"a": 8.033, "c": 11.206}, "sites": [["Cs", "4b", 0, 0.5, 0], ["Ti", "2a", 0, 0, 0.2446], ["I", "2a", 0, 0, 0.4915], ["I", "8c", 0.2434, 0.2434, 0.2499], ["Br", "2a", 0, 0, 0.0226]], "relaxed_in": "r²SCAN+rVV10", "starting_structure": "a calculated one from the Alexandria database"}, "ground_state": {"method": "r²SCAN+rVV10", "program": "dft", "energy_above_hull_meV_per_atom": 4, "magnetic_order": "none"}, "notes_on_the_results": {"notes": ["r²SCAN's gap with the coupling, 0.79 eV, is well under HSE06's with spin–orbit coupling, 1.50, which can make the spin splittings many times too large.", "Without the coupling, the valence edge at Γ has three levels within 19 meV. With it, the second pair of levels there lies 44 meV lower than the first, and the third 277 meV lower. The closest fit to one threefold level has a split-off energy of 255 meV. That doesn't count as a value, since without the coupling another level lies 389 meV lower, and the coupling here may be strong enough to mingle the two.", "Without the coupling, the conduction edge isn't a threefold level that lies clear of the other bands, so it gets no split-off energy.", "Spins at the valence edge: the band's two branches lie within 1 meV of each other. Near Γ they part by 2αk, with a linear coefficient α of 0.06 eV Å across [0 0 1] and next to nothing along it. The two branches carry next to no spin.", "Spins at the conduction edge: the band's two branches lie within 1 meV of each other. Near the zone-boundary point k = (0, 0, 1) they have no splitting that is linear in k, or one with a coefficient under 0.05 eV Å. The fit gives about 0.005, which is too small to be resolved here.", "The remaining notes are on the crystal's structure and ground state.", "At its size, the gap in r²SCAN+rVV10 is typically 20 to 40% too narrow, by our tests, and can be under half the real one."]}, "run_times": {"this_property": ["r²SCAN single point, 2 runs (9 atoms): 7 s (3×3×3 k-mesh) and 14 s (5×5×5 k-mesh) on 4 vCPUs (Intel Xeon).", "r²SCAN single point with band energies, 2 runs (9 atoms, 75 k-points): 19 s (bands at 14 k-points) and 37 s (bands at 60 k-points) on 4 vCPUs (Intel Xeon).", "r²SCAN+SOC single point with band energies (9 atoms, 75 k-points, with a search for the band edges over many further k-points): 43 s on 16 vCPUs (AMD EPYC).", "Together these used 17 vCPU-minutes."]}}